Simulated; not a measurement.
{"formula": "Mn2ZrNbO8", "space_group": "Cmmm", "property": "lattice thermal conductivity", "of": {"temperature_K": 300}, "method": {"name": "harmonic phonons by finite displacements in r²SCAN+U", "program": "Our DFT code for the forces and phonopy 4.13 for the interpolation, with our own scripts for the force constants and sums", "known_error": "In our tests of r²SCAN, 11 of 136 crystals with a measured structure had an imaginary mode, and in 7 crystals whose lowest mode was at 20i to 73i cm⁻¹, VASP's lay within 9 cm⁻¹ of it."}, "notes": ["The electrons are smeared by 0.15 eV, which weakens any anomaly that comes from the Fermi surface.", "r²SCAN can invent an imaginary mode in a magnetic metal: in our test it gave a stable ferromagnet (hcp Co) a large one, in two programs.", "The k-points can move a metal's low modes far: in our tests a denser mesh raised one by half in one metal, and made a large imaginary one real in another.", "Wavevectors q are in the reciprocal axes of the conventional cell.", "The remaining notes are on the crystal's structure and ground state.", "r²SCAN+U can choose the wrong magnetic order, or give one to a crystal that really has none."], "caution": "Some of these results are doubtful; see the notes after them.", "structure": {"cell": {"a": 6.557, "b": 6.653, "c": 6.107}, "sites": [["Mn", "4k", 0, 0, 0.2511], ["Zr", "2b", 0.5, 0, 0], ["Nb", "2c", 0.5, 0, 0.5], ["O", "4g", 0.1815, 0, 0], ["O", "4h", 0.1901, 0, 0.5], ["O", "8n", 0, 0.3016, 0.2616]], "relaxed_in": "r²SCAN+U (U = 1.7 eV on Mn)", "starting_structure": "a calculated one from the Alexandria database"}, "values": {"conductivity_W_per_m_K": null}, "ground_state": {"method": "r²SCAN+U", "program": "our DFT code", "energy_above_hull_meV_per_atom": 86, "magnetic_order": "antiferromagnetic"}, "notes_on_the_results": {"notes": ["No conductivity was calculated, since the Boltzmann equation needs every phonon to be real.", "The imaginary modes weren't calculated again with more k-points, although too few can make one where the bands are steep.", "There are imaginary modes at 4 of the 6 wavevectors that were calculated. The lowest calculated mode is 785i cm⁻¹ at q = (1/2, 1/2, 1/2). It has 95% of its kinetic energy on O. O moves furthest. So the crystal, as calculated, would distort at 0 K.", "With a Hubbard U, so large an imaginary mode probably means that the electrons' calculated state is itself unstable, or nearly so, to an order of charges or orbitals that its cell or symmetry leaves out. It then doesn't show that the real crystal distorts. So none of its frequencies counts as a value.", "The remaining notes are on the crystal's structure and ground state.", "The ground state's Fermi level lies about 0.7 eV above a gap of about 0.5 eV, with 1 electron between them for every 12 atoms.", "The crystal comes out as a metal with its U, which suits insulators: a U favours moments, and an order of charges or orbitals that would open a gap can be missed."]}, "run_times": {"this_property": ["Our DFT code, r²SCAN+U single point, 55 runs (spin-polarised): from 25 s (12 atoms, 512 k-points) to 3.3 min (24 atoms, 256 k-points) on 16 vCPUs, summing to 78 min.", "phonopy, phonon spectrum and thermal properties from given force constants (12 atoms): 3 s on 4 vCPUs (AMD EPYC).", "phonopy, phonon density of states from given force constants (12 atoms): 2 s on 4 vCPUs (AMD EPYC).", "Together these used 21 vCPU-hours."]}}